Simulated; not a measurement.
{"formula": "TaFe4Ir", "space_group": "F-43m", "property": "magnetic ground state among collinear orders", "method": {"name": "r²SCAN", "program": "dft", "known_error": "On metals of V to Ni other than oxides and halides in our tests, it told rightly whether a magnet has a net moment or is an antiferromagnet in 82 of 96, made strong magnets' net moments 14% too large on average, and gave moments to 13 of 22 that have no magnetic order. Its competing phases and elements may have used any of our builds. Put on one zero, their energies agreed within 0.13 meV per atom in nine of ten, but about one magnetic run in fifty ended in another state."}, "notes": ["The moments are spins alone, and a site's is that within a sphere whose radius is about 0.4 of its atom's shortest bond.", "The values with spin–orbit coupling rest on a further run, with no atom moved and the spins started along c. All the others leave it out.", "Moments that are too large can reverse the polarisation's sign, as they do in iron.", "r²SCAN puts the magnetic metals Cr, Fe and Co too low in energy beside many of their compounds, so one that has been made can seem unstable, most of all where that element is among its competing phases.", "In our tests r²SCAN made most magnetic metals' net moments too large, a few by over half. A weak moment can be several times too large, and even a large one may not be real."], "caution": "Some of these results are doubtful; see the notes after them.", "structure": {"cell": {"a": 6.765}, "sites": [["Ta", "4a", 0, 0, 0], ["Fe", "16e", 0.6249, 0.6249, 0.6249], ["Ir", "4c", 0.25, 0.25, 0.25]], "relaxed_in": "r²SCAN", "starting_structure": "a calculated one from the Alexandria database"}, "values": {"magnetic_order": "ferrimagnetic", "kind_of_order_is_decided_in_this_method": true, "net_moment_μB_per_formula_unit": 9.89, "magnetisation_T": 1.49, "site_moments_μB": {"Ta": -0.51, "Fe": 2.6, "Ir": 0.61}, "spin_polarisation_at_fermi_level_percent": -53, "with_spin_orbit": {"sizes_of_spin_moments_μB": {"Ta": 0.5, "Fe": 2.61, "Ir": 0.62}, "net_spin_moment_μB_per_formula_unit": 9.97}, "without_it_on_the_same_k_points": {"sizes_of_spin_moments_μB": {"Ta": 0.5, "Fe": 2.62, "Ir": 0.64}, "net_spin_moment_μB_per_formula_unit": 10.01}, "list_of_orders": [{"order": "parallel spins", "energy_meV_per_magnetic_atom": 0}, {"order": "spins opposed in 1/4 of the Fe–Fe pairs at 2.39 Å and half at 4.14 Å", "energy_meV_per_magnetic_atom": 105}, {"order": "spins opposed in 1/3 of the Fe–Fe pairs at 2.39 Å and 2/3 at 4.14 Å", "energy_meV_per_magnetic_atom": 165}, {"order": "spins opposed in 2/3 of the Fe–Fe pairs at 2.39 Å and 1/3 at 4.14 Å", "energy_meV_per_magnetic_atom": 335}]}, "ground_state": {"method": "r²SCAN", "program": "dft", "energy_above_hull_meV_per_atom": 63}, "notes_on_the_results": {"notes": ["By their coarse meshes of k-points, the list's energies can be several meV off.", "The polarisation is averaged over about 0.1 eV, and is negative since it favours the minority spin.", "This is the lowest state found from nine collinear starts. The list's distances and energies, per Fe, are from rougher runs with fewer k-points, on the structure relaxed from parallel spins. With the two compared states relaxed and with the full k-points, the best other state whose large spins aren't parallel lies 100 meV per Fe higher. The list leaves out further states, from +196 up."]}}